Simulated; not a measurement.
{"formula": "Ca5Ge2Bi", "space_group": "I4/mcm", "property": "Bader charges", "method": {"name": "r²SCAN, with Bader's analysis of the density", "program": "our DFT code", "known_error": "In our tests on over 100 crystals, our DFT code's and VASP's mean charges of an element differed by 0.01 e in the median, and by about 0.3 e at most, in perchlorates, where our DFT code's match a calculation with all the electrons."}, "notes": ["A Bader charge is not an oxidation state: in a salt it's usually smaller, and in an alloy it also counts how the atoms share the space.", "Our own script averages the atoms' charges, and gives any maximum of the density on a bond between two like atoms of a non-metal or metalloid to those atoms.", "Electrons between the atoms, as in an electride, count as an atom's unless the density has a maximum there.", "The values leave out spin–orbit coupling."], "caution": "The crystal's structure or ground state is in some doubt; see the notes after the results.", "values": {"mean_charges_e": {"Ca": 1.31, "Ge": -1.99, "Bi": -2.24}, "mean_basin_volumes_Å3": {"Ca": 16.6, "Ge": 40.2, "Bi": 59.3}, "electrons_outside_the_atoms_per_formula_unit": 0.34}, "structure": {"cell": {"a": 7.861, "c": 14.858}, "sites": [["Ca", "4c", 0, 0, 0], ["Ca", "16l", 0.1676, 0.6676, 0.1386], ["Ge", "8h", 0.3796, 0.8796, 0], ["Bi", "4a", 0, 0, 0.25]], "relaxed_in": "r²SCAN", "starting_structure": "a calculated one from the Alexandria database"}, "ground_state": {"method": "r²SCAN", "program": "our DFT code", "energy_above_hull_meV_per_atom": 0, "magnetic_order": "ferromagnetic", "kind_of_order_is_decided_in_this_method": false}, "notes_on_the_results": {"notes": ["The density has maxima away from the nuclei, whose 0.34 electrons per formula unit belong to no atom.", "The basins leave out 3% of the cell, where the density is under 0.001 electrons per bohr³ or belongs to no atom.", "The remaining notes are on the crystal's structure and ground state.", "The magnetic order is undecided, since a rougher run with opposed spins, which are slight within the atomic spheres, ended near or below parallel spins and wasn't followed up. DFT often gives a metal weak moments that the real one lacks, so this one's may not be real."]}, "run_times": {"this_property": ["Our DFT code, r²SCAN single point with Bader charges (16 atoms, 200 k-points, spin-polarised): 61 s on 16 vCPUs (AMD EPYC)."]}}